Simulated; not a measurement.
{"formula": "ZnS", "space_group": "F-43m", "property": "a dopant's or impurity's charge states, levels and formation energy", "of": {"defect": "Mo on Zn's site"}, "series": ["Guests on Zn's site in ZnS (F-43m)", "Mo on Zn's site in different crystals"], "results": {"r²SCAN": {"method": {"name": "r²SCAN supercell at one k-point, searched from several starting structures in PBEsol, corrected for its size, and set against HSE06's band edges, with the energies of the states that are stable or nearly so from a larger supercell of 128 atoms", "program": "VASP 6.6.1 for the supercells and the alignment of the band edges, and our DFT code for the host's permittivities, gap in HSE06 and competing phases, with our own scripts for the search, the relaxations and the size correction", "known_error": "As it's run here, against 33 measured levels of 4d and 5d metals on a site (21 in Si or Ge), this method was 0.18 eV off on average, or 14% of the gap (35% at worst), and mostly too high, where guessing mid-gap is 26% off. Any that it didn't find in the gap (5) count as at its edge. That passed our mark. The tests of the method as it's run here weren't blind: the calculation, and our rules for which values count, were refined after results on those cases had been seen, though nothing was fitted to them. Formation energies were checked only for 8 interstitial 3d metals in Si, and were 0.43 eV (16%) from measured ones on average, and mostly too low.", "formation_energies": "They are VASP's, all lowered by 0.02 eV, which is our DFT code's difference from it on single points at a charge of +1, each with its own elements. That is because VASP's PAW files here are lighter."}, "values": {"host_band_gap_in_HSE06_eV": 3.38, "stable_charges": [2, 1, 0, -1], "transition_levels": [{"charges": "+2/+1", "above_valence_band_eV": 1.28, "below_conduction_band_eV": 2.1}, {"charges": "+1/0", "above_valence_band_eV": 2.08, "below_conduction_band_eV": 1.3}, {"charges": "0/-1", "above_valence_band_eV": 2.89, "below_conduction_band_eV": 0.49}], "formation_energy_with_fermi_level_at_valence_band_top_eV": {"+3": -0.06, "+2": -0.42, "+1": 0.86, "0": 2.94, "-1": 5.83, "-2": 9.65}, "formation_energy_with_fermi_level_in_mid_gap_eV": 2.55, "growth_for_these_energies": {"favours_the_defect": "most", "chemical_potentials_from_elements_at_0_K_eV": {"Mo": 0.0, "Zn": -0.5}, "in_equilibrium_with": ["elemental Mo", "solid MoS₂ from the Materials Project"]}, "unpaired_electrons": {"+2": 2, "+1": null, "0": null, "-1": 5}, "capture_of_a_carrier": {"charge_before": 0, "captures": "hole", "zero_phonon_line_eV": 2.08, "relaxation_energy_eV": 0.42, "mean_phonon_energy_meV": 31, "huang_rhys_factor": 13.3, "classical_barrier_to_nonradiative_capture_eV": 1.65, "emission_peak_if_radiative_eV": 1.66, "emission_width_at_300_K_eV": 0.37}}, "bader_charges": {"method": "Bader's partition of r²SCAN's density in our DFT code, on VASP's structures and spins, in units of e. They are usually much smaller than formal charges.", "by_the_cell's_charge": {"+2": {"guest": 1.53, "atom_that_it_replaces": 0.97, "nearest_neighbours": [{"element": "S", "count": 4, "mean_charge": -0.87, "in_the_perfect_crystal": -0.97}]}, "+1": {"guest": 1.37, "atom_that_it_replaces": 0.97, "nearest_neighbours": [{"element": "S", "count": 4, "mean_charge": -0.95, "in_the_perfect_crystal": -0.97}]}, "0": {"guest": 1.12, "atom_that_it_replaces": 0.97, "nearest_neighbours": [{"element": "S", "count": 4, "mean_charge": -1.0, "in_the_perfect_crystal": -0.97}]}, "−1": {"guest": 0.81, "atom_that_it_replaces": 0.97, "nearest_neighbours": [{"element": "S", "count": 4, "mean_charge": -1.05, "in_the_perfect_crystal": -0.97}]}}}, "second_code": {"method": "Our DFT code repeated the stable states in r²SCAN as single points on VASP's structures and spins, with its own PAW files and its own energies of the elements. It then searched each for a lower electronic state, with the spin free and the atoms held. The structures, the band edges, any change in a larger supercell and any hydrogen-like estimate are taken from the first calculation, so those aren't checked.", "levels_above_valence_band": {"(+2/+1)": {"VASP_eV": 1.28, "dft_eV": 1.28, "difference_as_percent_of_the_gap": -0.1}, "(+1/0)": {"VASP_eV": 2.08, "dft_eV": 2.08, "difference_as_percent_of_the_gap": -0.1}, "(0/−1)": {"VASP_eV": 2.89, "dft_eV": 2.89, "difference_as_percent_of_the_gap": 0.0}}, "formation_energy_from_the_elements_in_mid_gap": {"VASP_eV": 3.06, "dft_eV": 3.05, "difference_as_percent": -0.5}, "search_by_charge": {"+2": "It found no state more than 0.05 eV lower.", "+1": "It found no state more than 0.05 eV lower.", "0": "It found no state more than 0.05 eV lower.", "−1": "It found no state more than 0.05 eV lower."}}}, "HSE06": {"method": {"name": "HSE06 supercell at one k-point, with the atoms relaxed from where r²SCAN left them after a search in PBEsol, and corrected for its size, with r²SCAN's changes of energy in a larger supercell of 128 atoms", "program": "Our DFT code, after the semilocal runs in VASP 6.6.1, with our own scripts for the search, the relaxations and the size correction", "known_error": "As it's run here, against 33 measured levels of 4d and 5d metals on a site (21 in Si or Ge), this method was 0.12 eV off on average, or 10% of the gap (32% at worst), and mostly too high, where guessing mid-gap is 26% off. Any that it didn't find in the gap (6) count as at its edge. That passed our mark. The tests of the method as it's run here weren't blind: the calculation, and our rules for which values count, were refined after results on those cases had been seen, though nothing was fitted to them."}, "values": {"host_band_gap_eV": 3.38, "stable_charges": [2, 1, 0, -1], "transition_levels": [{"charges": "+2/+1", "above_valence_band_eV": 1.12, "below_conduction_band_eV": 2.25}, {"charges": "+1/0", "above_valence_band_eV": 1.97, "below_conduction_band_eV": 1.41}, {"charges": "0/-1", "above_valence_band_eV": 2.9, "below_conduction_band_eV": 0.48}], "capture_of_a_carrier": {"charge_before": 0, "captures": "hole", "zero_phonon_line_eV": 1.97, "relaxation_energy_eV": 0.41, "mean_phonon_energy_meV": 36, "huang_rhys_factor": 11.4, "classical_barrier_to_nonradiative_capture_eV": 1.49, "emission_peak_if_radiative_eV": 1.56, "emission_width_at_300_K_eV": 0.37}}}, "DD-RSH-CAM": {"method": {"name": "DD-RSH-CAM supercell at one k-point, with the atoms relaxed from where r²SCAN left them after a search in PBEsol, and corrected for its size, with r²SCAN's changes of energy in a larger supercell of 128 atoms", "program": "Our DFT code, after the semilocal runs in VASP 6.6.1, with our own scripts for the search, the relaxations and the size correction", "known_error": "As it's run here, against 31 measured levels of 4d and 5d metals on a site (21 in Si or Ge), this method was 0.17 eV off on average, or 13% of the gap (32% at worst), and mostly too high, where guessing mid-gap is 25% off. Any that it didn't find in the gap (6) count as at its edge. That passed our mark. It gave no value for 2 more. The tests of the method as it's run here weren't blind: the calculation, and our rules for which values count, were refined after results on those cases had been seen, though nothing was fitted to them."}, "values": {"host_band_gap_eV": 4.09, "stable_charges": [2, 1, 0, -1], "transition_levels": [{"charges": "+2/+1", "above_valence_band_eV": 1.41, "below_conduction_band_eV": 2.68}, {"charges": "+1/0", "above_valence_band_eV": 2.35, "below_conduction_band_eV": 1.74}, {"charges": "0/-1", "above_valence_band_eV": 3.34, "below_conduction_band_eV": 0.75}], "capture_of_a_carrier": {"charge_before": 0, "captures": "hole", "zero_phonon_line_eV": 2.35, "relaxation_energy_eV": 0.4, "mean_phonon_energy_meV": 37, "huang_rhys_factor": 10.9, "classical_barrier_to_nonradiative_capture_eV": 2.36, "emission_peak_if_radiative_eV": 1.95, "emission_width_at_300_K_eV": 0.37}}}}, "agreement": "The functionals r²SCAN, HSE06 and DD-RSH-CAM agree that this defect can turn positive (a donor level) or negative (an acceptor level), and that it is stable at a charge of +2, +1, 0 and −1. A level counts here however deep it is, and needn't dope the crystal. Of the levels that can be compared, (+2/+1) differs most: r²SCAN, HSE06 and DD-RSH-CAM put it 38%, 33% and 34% of the way up their gaps, and differ by 5% of the gap. These results aren't independent: the hybrids start from r²SCAN's structures and spins, or from each other's, and try no other charge, and r²SCAN takes HSE06's band edges.", "formation_energy_from_the_elements_in_mid_gap": {"about": "The guest comes from its element at 0 K, and any atom that it replaces returns to its own, so no compound limits their chemical potentials. The Fermi level is in the middle of HSE06's gap, and each method has its own lowest charge there. The elements have r²SCAN's structures and magnetic orders in each method, but for weak moments and moves worth under 0.05 eV, and any change that r²SCAN found in a larger supercell is added in each. Unless it's noted otherwise, the r²SCAN and rev-vdW-DF2 values are VASP's, shifted by our DFT code's difference from it on single points in r²SCAN. The HSE06 value comes from the same code and supercells as its levels, with no dispersion forces. The rev-vdW-DF2 value comes from single points in VASP on r²SCAN's structures and spins, at each charge within 0.5 eV of the lowest in r²SCAN. HSE06's and rev-vdW-DF2's formation energies haven't been checked against measurements. HSE06's value rests on elemental Mo, and a hybrid is poorly suited to a metal with partly filled d bands.", "r²SCAN": {"program": "VASP, shifted towards our DFT code", "charge": 1, "energy_eV": 3.05}, "HSE06": {"program": "our DFT code", "charge": 1, "energy_eV": 3.03, "by_charge_with_fermi_level_at_valence_band_top_eV": {"+2": 0.22, "+1": 1.34, "0": 3.31, "−1": 6.21}}, "rev-vdW-DF2": {"program": "VASP, shifted towards our DFT code", "charge": 1, "energy_eV": 3.45}, "agreement": {"on_the_sign": "they agree", "spread_eV": 0.42, "spread_as_percent_of_the_mean_size": 13}}, "explaining_quantities": {"about": "These are for the first supercell, and the charges that came out stable, except those whose energy is only an estimate. Each functional relaxes from the last one's structure, and stops once it's predicted to gain under 8 meV more (16 in r²SCAN, after its first step), so distances may be a few hundredths of an Å off its own minimum, or still the last one's. One k-point can split bonds that should be equal, by as much as 6% for a soft centre in a narrow gap, and so a splitting of that size doesn't show a real distortion. A guest's move off its site may be false too. Orbitals are Kohn–Sham ones at the supercell's one k-point, which misses the band edges, and count from that functional's own valence-band top with no correction for the cell's charge, so they aren't transition levels. The nearest atoms needn't all be bonded.", "host_band_edges_on_r²SCAN's_structure_with_the_mean_potentials_aligned": {"r²SCAN": {"valence_band_top_eV": 0.0, "conduction_band_bottom_eV": 2.7}, "HSE06": {"valence_band_top_eV": -0.45, "conduction_band_bottom_eV": 2.92}}, "host_static_permittivity_in_r²SCAN_principal_values": [8.5, 8.5, 8.5], "r²SCAN": {"moments_and_shares": "within VASP's atomic spheres", "nearest_atoms_of_the_replaced_atom_Å": {"S": [2.33, 2.33, 2.34, 2.34]}, "by_charge": {"+2": {"nearest_atoms_Å": {"S": [2.33, 2.33, 2.34, 2.34]}, "guest_off_its_site_Å": 0.05, "largest_move_of_a_host_atom_Å": 0.12, "the_cell's_moment_μB": 2, "moment_on_the_guest_μB": 1.61, "highest_filled_orbital": {"eV": -0.11, "percent_on_the_guest": 43}, "lowest_empty_orbital": {"eV": 1.54, "percent_on_the_guest": 70}}, "+1": {"is_settled": false, "nearest_atoms_Å": {"S": [2.37, 2.37, 2.38, 2.39]}, "guest_off_its_site_Å": 0.12, "largest_move_of_a_host_atom_Å": 0.16, "the_cell's_moment_μB": 3, "moment_on_the_guest_μB": 2.32, "highest_filled_orbital": {"eV": 1.12, "percent_on_the_guest": 68}, "lowest_empty_orbital": {"eV": 1.93, "percent_on_the_guest": 70}}, "0": {"is_settled": false, "nearest_atoms_Å": {"S": [2.41, 2.41, 2.48, 2.48]}, "guest_off_its_site_Å": 0.01, "largest_move_of_a_host_atom_Å": 0.15, "the_cell's_moment_μB": 4, "moment_on_the_guest_μB": 2.99, "highest_filled_orbital": {"eV": 1.79, "percent_on_the_guest": 72}, "lowest_empty_orbital": {"eV": 2.31, "percent_on_the_guest": 72}}, "-1": {"nearest_atoms_Å": {"S": [2.45, 2.46, 2.53, 2.53]}, "guest_off_its_site_Å": 0.18, "largest_move_of_a_host_atom_Å": 0.24, "the_cell's_moment_μB": 5, "moment_on_the_guest_μB": 3.5, "highest_filled_orbital": {"eV": 2.38, "percent_on_the_guest": 74}, "lowest_empty_orbital": {"eV": 3.63, "percent_on_the_guest": 4}}}}, "HSE06": {"moments_and_shares": "Hirshfeld's and Voronoi's, in our DFT code", "nearest_atoms_of_the_replaced_atom_Å": {"S": [2.33, 2.33, 2.34, 2.34]}, "by_charge": {"+2": {"nearest_atoms_Å": {"S": [2.31, 2.31, 2.31, 2.31]}, "guest_off_its_site_Å": 0.06, "largest_move_of_a_host_atom_Å": 0.11, "the_cell's_moment_μB": 2, "moment_on_the_guest_μB": 1.56, "highest_filled_orbital": {"eV": -0.2, "percent_on_the_guest": 17}, "lowest_empty_orbital": {"eV": 2.29, "percent_on_the_guest": 61}}, "+1": {"nearest_atoms_Å": {"S": [2.36, 2.36, 2.37, 2.38]}, "guest_off_its_site_Å": 0.12, "largest_move_of_a_host_atom_Å": 0.16, "the_cell's_moment_μB": 3, "moment_on_the_guest_μB": 2.32, "highest_filled_orbital": {"eV": 1.03, "percent_on_the_guest": 49}, "lowest_empty_orbital": {"eV": 2.72, "percent_on_the_guest": 51}}, "0": {"no_atom_moved_in_this_functional": true, "nearest_atoms_Å": {"S": [2.41, 2.41, 2.48, 2.48]}, "guest_off_its_site_Å": 0.01, "largest_move_of_a_host_atom_Å": 0.15, "the_cell's_moment_μB": 4, "moment_on_the_guest_μB": 3.09, "highest_filled_orbital": {"eV": 1.69, "percent_on_the_guest": 54}, "lowest_empty_orbital": {"eV": 3.14, "percent_on_the_guest": 55}}, "-1": {"no_atom_moved_in_this_functional": true, "nearest_atoms_Å": {"S": [2.45, 2.46, 2.53, 2.53]}, "guest_off_its_site_Å": 0.18, "largest_move_of_a_host_atom_Å": 0.24, "the_cell's_moment_μB": 5, "moment_on_the_guest_μB": 3.71, "highest_filled_orbital": {"eV": 2.46, "percent_on_the_guest": 57}, "lowest_empty_orbital": {"eV": 4.36, "percent_on_the_guest": 2}}}}, "DD-RSH-CAM": {"moments_and_shares": "Hirshfeld's and Voronoi's, in our DFT code", "nearest_atoms_of_the_replaced_atom_Å": {"S": [2.33, 2.33, 2.34, 2.34]}, "by_charge": {"+2": {"nearest_atoms_Å": {"S": [2.3, 2.3, 2.31, 2.31]}, "guest_off_its_site_Å": 0.06, "largest_move_of_a_host_atom_Å": 0.11, "the_cell's_moment_μB": 2, "moment_on_the_guest_μB": 1.61, "highest_filled_orbital": {"eV": -0.23, "percent_on_the_guest": 4}, "lowest_empty_orbital": {"eV": 2.96, "percent_on_the_guest": 49}}, "+1": {"nearest_atoms_Å": {"S": [2.34, 2.34, 2.36, 2.37]}, "guest_off_its_site_Å": 0.14, "largest_move_of_a_host_atom_Å": 0.16, "the_cell's_moment_μB": 3, "moment_on_the_guest_μB": 2.36, "highest_filled_orbital": {"eV": 0.97, "percent_on_the_guest": 46}, "lowest_empty_orbital": {"eV": 3.46, "percent_on_the_guest": 50}}, "0": {"nearest_atoms_Å": {"S": [2.4, 2.41, 2.46, 2.47]}, "guest_off_its_site_Å": 0.01, "largest_move_of_a_host_atom_Å": 0.14, "the_cell's_moment_μB": 4, "moment_on_the_guest_μB": 3.13, "highest_filled_orbital": {"eV": 1.73, "percent_on_the_guest": 52}, "lowest_empty_orbital": {"eV": 3.94, "percent_on_the_guest": 54}}, "-1": {"nearest_atoms_Å": {"S": [2.45, 2.46, 2.51, 2.51]}, "guest_off_its_site_Å": 0.18, "largest_move_of_a_host_atom_Å": 0.24, "the_cell's_moment_μB": 5, "moment_on_the_guest_μB": 3.76, "highest_filled_orbital": {"eV": 2.53, "percent_on_the_guest": 56}, "lowest_empty_orbital": {"eV": 5.11, "percent_on_the_guest": 2}}}}}, "structure": {"host": {"relaxed_in": "r²SCAN", "relaxed_by": "our DFT code", "cell": {"a": 5.39}, "sites": [["Zn", "4a", 0, 0, 0], ["S", "4c", 0.25, 0.25, 0.25]], "starting_structure": "a measured one from the Crystallography Open Database"}, "defect_in_r²SCAN": {"supercell_vectors_Å": [[-8.085, 0.0, 8.085], [0.0, 8.085, 8.085], [-8.085, 8.085, 0.0]], "the_16_nearest_atoms_from_the_guest_by_charge_Å": {"+2": [["S", -1.33, 1.38, -1.33], ["S", 1.33, 1.39, 1.32], ["S", 1.36, -1.31, -1.37], ["S", -1.38, -1.31, 1.36], ["Zn", 2.75, -2.71, 0.05], ["Zn", 0.05, -2.71, 2.75], ["Zn", -0.07, -2.71, -2.77], ["Zn", -2.77, -2.71, -0.07], ["Zn", 2.75, -0.01, 2.75], ["Zn", -2.76, -0.01, -2.76], ["Zn", -2.77, 0.12, 2.75], ["Zn", 2.75, 0.12, -2.77], ["Zn", 2.74, 2.8, -0.08], ["Zn", -0.08, 2.8, 2.74], ["Zn", 0.06, 2.8, -2.75], ["Zn", -2.76, 2.8, 0.06]], "+1, not settled": [["S", 1.35, -1.44, -1.33], ["S", -1.33, -1.44, 1.35], ["S", 1.46, 1.2, 1.46], ["S", -1.45, 1.22, -1.46], ["Zn", 2.74, 2.59, 0.01], ["Zn", -2.74, 2.6, 0.0], ["Zn", 0.01, 2.6, 2.75], ["Zn", 0.01, 2.6, -2.74], ["Zn", -2.72, -0.07, 2.73], ["Zn", 2.73, -0.07, -2.72], ["Zn", -2.71, -2.81, -0.02], ["Zn", -0.02, -2.81, -2.71], ["Zn", 2.72, -2.81, 0.04], ["Zn", 0.04, -2.81, 2.72], ["Zn", -2.77, -0.19, -2.77], ["Zn", 2.78, -0.2, 2.78]], "0, not settled": [["S", -1.35, -1.44, 1.37], ["S", 1.35, -1.44, -1.38], ["S", 1.41, 1.45, 1.43], ["S", -1.42, 1.45, -1.43], ["Zn", -2.69, -0.01, 2.68], ["Zn", 2.68, -0.01, -2.69], ["Zn", 2.7, 0.02, 2.7], ["Zn", 2.69, -2.71, 0.01], ["Zn", -2.7, 0.02, -2.71], ["Zn", -2.7, -2.71, -0.02], ["Zn", 0.03, -2.72, 2.71], ["Zn", 2.7, 2.74, 0.0], ["Zn", -0.04, -2.72, -2.72], ["Zn", -2.71, 2.74, -0.01], ["Zn", -0.01, 2.74, 2.72], ["Zn", 0.01, 2.74, -2.72]], "-1": [["S", -1.48, 1.27, -1.49], ["S", 1.5, 1.25, 1.49], ["S", -1.37, -1.59, 1.41], ["S", 1.41, -1.59, -1.37], ["Zn", -2.68, 2.51, 0.01], ["Zn", 0.02, 2.51, -2.69], ["Zn", 0.03, 2.51, 2.71], ["Zn", 2.72, 2.51, 0.02], ["Zn", -2.66, -0.2, 2.7], ["Zn", 2.7, -0.2, -2.67], ["Zn", -2.71, -0.2, -2.71], ["Zn", 2.74, -0.19, 2.73], ["Zn", -2.67, -2.87, 0.03], ["Zn", 0.03, -2.87, -2.67], ["Zn", 0.01, -2.87, 2.71], ["Zn", 2.71, -2.87, 0.0]]}}}, "notes": {"on all the methods": ["Charges from +4 to −4 were calculated, in a supercell of 54 atoms whose images lie 11.4 Å apart. There, at one mean-value k-point, away from Γ, VASP relaxed 91 defect structures with PBEsol, and then, with r²SCAN, the best at each charge that the defect held. A relaxation stops, often at its first step in the second functional, once it is predicted to gain under 4 meV more in the first or 8 meV in the second (16 after its first step), and that gain is counted. One that runs out of steps may have up to 50 meV left. The size correction (after Kumagai and Oba) uses a static permittivity of 8.5. Of the structures in PBEsol, 32 began from random distortions, at charges of +3, +2, +1, 0, −1 and −2. Where PBEsol left other forms near the best there, the lowest few were relaxed in r²SCAN too. Last, six in PBEsol began from the best structure of a nearby charge. That stage, with its finds carried to nearby charges, lowered the first supercell's own state by 0.11 eV at −2. Afterwards the best structure was relaxed again in r²SCAN with another net moment: 5 μB at −1. Such starting structures were picked by the spins that a hybrid or a second code had found in a first pass, by close d orbitals, or by the next charge's new spin. That gave a lower state, in the first supercell by 0.59 eV at −1 (from 1 to 5 μB).", "Only the nearest neighbours are listed, so longer bonds may be left out.", "Every value leaves out spin–orbit coupling, which in r²SCAN narrows the host's gap by 0.02 eV (1%).", "The host was relaxed with its symmetry kept. On a coarser k-mesh that both codes took, VASP's gap with the supercell's PAW files differs from our DFT code's in HSE06 by −0.023 eV (−0.7%), and in DD-RSH-CAM by −0.018 eV (−0.4%).", "DD-RSH-CAM's share of exact exchange comes from the electronic permittivity in r²SCAN, and wasn't made self-consistent. Fitted to the screening in the random-phase approximation on r²SCAN's bands, its inverse range is 1.30 Å⁻¹.", "The search can still miss a lower structure. In 91 settled defects of a random sample, twelve further random starting structures at each charge that they held lowered the least energy at some Fermi level by over 0.1 eV in 11, in r²SCAN's first supercell. The median of those falls was 0.4 eV (17% of the gap), and the largest 1.9 eV. Counting unstable charges too, 27 of 424 states fell by over 0.1 eV. This record's values include no such further random structures.", "At a charge of −2, the stage with random starts replaced the search's earlier state, for a gain of under 0.5 eV. That earlier state didn't go on to any larger supercell or hybrid, where it could be the lower. ", "To scale any error here, 0.1 eV is 3% of this crystal's gap in HSE06. The tests and other runs of ours that the methods' notes cite mostly used earlier builds of the programs."], "on r²SCAN": ["Aligned by the mean electrostatic potential, HSE06's valence-band top lies 0.45 eV below r²SCAN's, and its conduction-band bottom 0.22 eV above r²SCAN's, whose gap is 2.70 eV with the supercell's settings. Unless it is said below, a deep level stays put while those edges move, so its depth changes by that edge's shift.", "With r²SCAN, VASP also relaxed the states that are stable or nearly so in a larger supercell, of 128 atoms whose images lie 15.2 Å apart, and corrected them likewise. That changed their energies by +0.06 eV at +2, +0.06 eV at +1, +0.04 eV at 0, −0.05 eV at −1 and +0.06 eV at −2. The results include those changes, while the structures and the relaxation that follows a capture are the first cell's. Any other charge takes the change of the nearest one that was repeated. Counting from the valence-band top, the first cell alone gave (+2/+1) at 1.27 eV; (+1/0) at 2.11 eV; (0/−1) at 2.98 eV.", "At a charge of +2, with two unpaired electrons and 90% of the atoms' spin on one Mo, it has 4 S at 2.33 Å, where Zn had 4 S at 2.33 Å. At a charge of +1, with three unpaired electrons and 90% of the atoms' spin on one Mo, it has 4 S at 2.38 Å, where Zn had 4 S at 2.33 Å. At a charge of 0, with four unpaired electrons and 91% of the atoms' spin on one Mo, it has 4 S at 2.41 to 2.48 Å, where Zn had 4 S at 2.33 Å. At a charge of −1, with five unpaired electrons and 92% of the atoms' spin on one Mo, it has 4 S at 2.45 to 2.53 Å, where Zn had 4 S at 2.33 Å.", "At a charge of 0 the defect can capture a hole from the valence-band top, which frees 2.08 eV. The atoms then move, by 3.0 amu^½ Å in mass-weighted distance, and give 0.42 eV to phonons, so the emission peaks at 1.66 eV. Of that relaxation, 0.13 eV is the correction for the cell's size, mostly for the ions' polarisation beyond it. The motion and its forces are only those within the cell. By the forces that set off that motion, the phonons' mean energy is 31 meV, and so the Huang–Rhys factor is 13. That makes the band 0.27 eV wide at half its height in the cold, and 0.37 eV at 300 K. The two states' parabolas cross 1.7 eV up, which is the classical barrier to capture without light. Any error in HSE06's gap passes into these energies. Stiff modes rule the phonons' mean energy, so the Huang–Rhys factor is a lower bound. This isn't the light of a transition within Mo's own d or f shells, which wasn't calculated. In our tests of an earlier version of this method in GaN, emission peaks were 0.15 to 0.9 eV too low, or 4 to 26% of its gap.", "Where Mo has a partly filled d or f shell, its levels are less sure, since r²SCAN misplaces such a shell. The spin isn't settled, since in the first supercell, with one unpaired electron the charge of +1 lies only about 0.09 eV higher than with three; and with no unpaired electrons the charge of 0 lies only about 0.13 eV higher than with four.", "With the Fermi level at the valence-band top, the formation energy is 0.60 eV at a charge of +4, 13.77 eV at −3 and 18.62 eV at −4. By these runs those charges are never stable, and in a larger cell the defect may not keep them.", "With the Fermi level less than 0.21 eV above the valence-band top its energy is below zero, so it would form until it had pushed the Fermi level back.", "The size correction reaches 2.2 eV in the first supercell, so the energy at a charge of +3 is less sure. HSE06 often makes so wide a gap too narrow, by a few tenths of an eV or, in the widest, by over 2 eV, so levels may lie further from one edge or both than is given, and one just inside the true gap may be missed. The edges' error also passes into the formation energies of charged states, and of those with a shallow or localised carrier.", "The chemical potentials rest on energies at 0 K in r²SCAN, by our DFT code, of the elements, the host and any competing phases, each relaxed within its symmetry and searched for lower magnetic states in small cells. Those phases were picked from lists of known and predicted crystals by earlier calculations and learned potentials' estimates, so one may have been missed. Unmeasured cells that seem to be only the host with a little of the guest weren't counted."], "on HSE06": ["Our DFT code then relaxed the perfect cell and 14 of the defect's structures in HSE06, on the same lattice. The perfect cell's atoms hardly moved. The valence-band top is the perfect cell's highest level, moved by HSE06's step from its k-point to the true top, and the gap of 3.4 eV is HSE06's by our DFT code.", "At each structure's end our DFT code searched for a lower electronic state, with the net spin free. The atoms were held in that search, so it can miss a state that is lower only once they have moved. For the states that count it found none more than 0.03 eV lower.", "With r²SCAN, VASP also relaxed the states that are stable or nearly so in a larger supercell, of 128 atoms whose images lie 15.2 Å apart, and corrected them likewise. That changed their energies by +0.06 eV at +2, +0.06 eV at +1, +0.04 eV at 0, −0.05 eV at −1 and +0.06 eV at −2. HSE06 wasn't run in that cell, and its energies at those charges are given the same changes. Any other charge takes the change of the nearest one that was repeated.", "As the Fermi level rises through the gap, the defect's charge goes from +2 to +1, then 0, then −1. (+2/+1) lies 1.12 eV above the valence-band top and 2.25 eV below the conduction-band bottom. (+1/0) lies 1.97 eV above the valence-band top and 1.41 eV below the conduction-band bottom. (0/−1) lies 2.90 eV above the valence-band top and 0.48 eV below the conduction-band bottom.", "Counting from the valence-band top, the study from r²SCAN's energies, in the same gap, has (+2/+1) at 1.28 eV; (+1/0) at 2.08 eV; (0/−1) at 2.89 eV.", "At a charge of +2, with two unpaired electrons and 78% of the atoms' spin on one Mo, it has 4 S at 2.31 Å, where Zn had 4 S at 2.33 Å. At a charge of +1, with three unpaired electrons and 77% of the atoms' spin on one Mo, it has 4 S at 2.37 Å, where Zn had 4 S at 2.33 Å. At a charge of 0, with four unpaired electrons and 77% of the atoms' spin on one Mo, it has 4 S at 2.41 to 2.48 Å, where Zn had 4 S at 2.33 Å. At a charge of −1, with five unpaired electrons and 74% of the atoms' spin on one Mo, it has 4 S at 2.45 to 2.53 Å, where Zn had 4 S at 2.33 Å.", "The defect's own relaxation in HSE06 gained 0.04 eV at +4, 0.01 eV at +3, 0.03 eV at +2, 0.00 eV at +1, 0.00 eV at 0, 0.00 eV at −1, 0.01 eV at −2, 0.01 eV at −3 and 0.02 eV at −4.", "At a charge of 0 the defect can capture a hole from the valence-band top, which frees 1.97 eV. The atoms then move, by 2.8 amu^½ Å in mass-weighted distance, and give 0.41 eV to phonons, so the emission peaks at 1.56 eV. Of that relaxation, 0.13 eV is the correction for the cell's size, mostly for the ions' polarisation beyond it. The motion and its forces are only those within the cell. By the forces that set off that motion, the phonons' mean energy is 36 meV, and so the Huang–Rhys factor is 11. That makes the band 0.29 eV wide at half its height in the cold, and 0.37 eV at 300 K. The two states' parabolas cross 1.5 eV up, which is the classical barrier to capture without light. Any error in HSE06's gap passes into these energies. The two charges' structures weren't found in matching places and orientations, and copies that are alike in the crystal can differ in energy in this supercell at its one k-point. So the final state was relaxed again from its copy nearest the initial structure, and ended 0.06 eV higher. The forces lead towards that copy, so the relaxation and distance above are to it. Stiff modes rule the phonons' mean energy, so the Huang–Rhys factor is a lower bound. This isn't the light of a transition within Mo's own d or f shells, which wasn't calculated. This hybrid's light, as it's calculated here, wasn't checked against measurement.", "Where Mo has a partly filled d or f shell, its levels are less sure, since its starting structures and spins come from semilocal functionals, and a hybrid too can misplace such a shell.", "HSE06 often makes so wide a gap too narrow, by a few tenths of an eV or, in the widest, by over 2 eV, so levels may lie further from one edge or both than is given, and one just inside the true gap may be missed."], "on DD-RSH-CAM": ["Our DFT code then relaxed the perfect cell and 14 of the defect's structures in DD-RSH-CAM, on the same lattice. The perfect cell's atoms hardly moved. The valence-band top is the perfect cell's highest level, moved by DD-RSH-CAM's step from its k-point to the true top, and the gap of 4.1 eV is DD-RSH-CAM's by our DFT code. DD-RSH-CAM's share of exact exchange falls from 100% at short range to 18% at long range, which is the inverse of the crystal's electronic permittivity, and is half way between at 0.4 Å.", "At each structure's end our DFT code searched for a lower electronic state, with the net spin free. The atoms were held in that search, so it can miss a state that is lower only once they have moved. For the states that count it found none more than 0.03 eV lower.", "With r²SCAN, VASP also relaxed the states that are stable or nearly so in a larger supercell, of 128 atoms whose images lie 15.2 Å apart, and corrected them likewise. That changed their energies by +0.06 eV at +2, +0.06 eV at +1, +0.04 eV at 0, −0.05 eV at −1 and +0.06 eV at −2. DD-RSH-CAM wasn't run in that cell, and its energies at those charges are given the same changes. Any other charge takes the change of the nearest one that was repeated.", "As the Fermi level rises through the gap, the defect's charge goes from +2 to +1, then 0, then −1. (+2/+1) lies 1.41 eV above the valence-band top and 2.68 eV below the conduction-band bottom. (+1/0) lies 2.35 eV above the valence-band top and 1.74 eV below the conduction-band bottom. (0/−1) lies 3.34 eV above the valence-band top and 0.75 eV below the conduction-band bottom.", "Counting from the valence-band top, the study from r²SCAN's energies, in HSE06's gap of 3.4 eV, has (+2/+1) at 1.28 eV; (+1/0) at 2.08 eV; (0/−1) at 2.89 eV. That puts (+2/+1) 2.10 eV, (+1/0) 1.30 eV and (0/−1) 0.49 eV below HSE06's conduction-band bottom.", "At a charge of +2, with two unpaired electrons and 80% of the atoms' spin on one Mo, it has 4 S at 2.31 Å, where Zn had 4 S at 2.33 Å. At a charge of +1, with three unpaired electrons and 78% of the atoms' spin on one Mo, it has 4 S at 2.34 to 2.37 Å, where Zn had 4 S at 2.33 Å. At a charge of 0, with four unpaired electrons and 78% of the atoms' spin on one Mo, it has 4 S at 2.40 to 2.47 Å, where Zn had 4 S at 2.33 Å. At a charge of −1, with five unpaired electrons and 75% of the atoms' spin on one Mo, it has 4 S at 2.45 to 2.51 Å, where Zn had 4 S at 2.33 Å.", "The defect's own relaxation in DD-RSH-CAM gained 0.07 eV at +4, 0.03 eV at +3, 0.05 eV at +2, 0.01 eV at +1, 0.00 eV at 0, 0.00 eV at −1, 0.04 eV at −2, 0.05 eV at −3 and 0.22 eV at −4.", "At a charge of 0 the defect can capture a hole from the valence-band top, which frees 2.35 eV. The atoms then move, by 3.0 amu^½ Å in mass-weighted distance, and give 0.40 eV to phonons, so the emission peaks at 1.95 eV. Of that relaxation, 0.14 eV is the correction for the cell's size, mostly for the ions' polarisation beyond it. The motion and its forces are only those within the cell. By the forces that set off that motion, the phonons' mean energy is 37 meV, and so the Huang–Rhys factor is 11. That makes the band 0.29 eV wide at half its height in the cold, and 0.37 eV at 300 K. The two states' parabolas cross 2.4 eV up, which is the classical barrier to capture without light. Any error in DD-RSH-CAM's gap passes into these energies. The two charges' structures weren't found in matching places and orientations, and copies that are alike in the crystal can differ in energy in this supercell at its one k-point. So the final state was relaxed again from its copy nearest the initial structure, and ended 0.06 eV higher. The forces lead towards that copy, so the relaxation and distance above are to it. Stiff modes rule the phonons' mean energy, so the Huang–Rhys factor is a lower bound. This isn't the light of a transition within Mo's own d or f shells, which wasn't calculated. This hybrid's light, as it's calculated here, wasn't checked against measurement.", "Where Mo has a partly filled d or f shell, its levels are less sure, since its starting structures and spins come from semilocal functionals, and a hybrid too can misplace such a shell."]}, "run_times": ["HSE06 single point, with a search for lower states, in our DFT code, 2 runs (54 atoms): 116 to 340 s each on 8 vCPUs (AMD EPYC).", "HSE06 relaxation, with a search for lower states, in our DFT code, 16 runs (54 atoms): 53 to 1,718 s each on 8 vCPUs (AMD EPYC, Intel Xeon).", "HSE06 band edges of the host in our DFT code (2 atoms): 4 s on 16 vCPUs (AMD EPYC).", "DD-RSH-CAM single point, with a search for lower states, in our DFT code, 2 runs (54 atoms): 165 to 376 s each on 8 vCPUs (AMD EPYC).", "DD-RSH-CAM relaxation, with a search for lower states, in our DFT code, 17 runs (54 atoms): 70 to 2,163 s each on 8 vCPUs (AMD EPYC, Intel Xeon).", "DD-RSH-CAM band edges of the host in our DFT code (2 atoms): 7 s on 16 vCPUs (AMD EPYC).", "HSE06 single point of a reference in our DFT code, 2 runs (1 to 2 atoms): 11 to 15 s each on 8 vCPUs (AMD EPYC).", "r²SCAN single point, with a search for lower states, in our DFT code, 5 runs (54 atoms): 48 to 105 s each on 8 vCPUs (AMD EPYC, Intel Xeon).", "r²SCAN single point of a reference in our DFT code, 2 runs (1 to 2 atoms): 4 s each on 8 vCPUs (AMD EPYC)."]}